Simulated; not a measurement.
{"formula": "LaMgPtGe2", "space_group": "I-4m2", "property": "surface energy and work function", "of": {"face": "(0 0 1)", "terminations": ["half a plane of Ge, with La at 1.25 Å beneath it as cut", "half a plane of Ge, with MgPt at 1.52 Å beneath it as cut"]}, "method": {"name": "r²SCAN on a slab", "program": "dft", "known_error": "In our r²SCAN tests, work functions were 0.2 eV too low on average and up to 0.7 (37 faces of 16 crystals), and five elements' mean surface energies within 21% of measurement; compounds' are untested."}, "notes": ["The surface stress is rough: in our test on one face of a metal, it went from 0.8 to 1.9 N/m with the mesh and the thickness.", "The cut leaves half of one plane on each side, and a face that ends in a whole plane can have very different values.", "The cut breaks 11.1 La–Ge (3.26 Å), 11.1 La–Mg (3.49 Å), 11.1 La–Pt (3.49 Å), 5.5 Mg–Ge (2.61 Å), 5.5 Pt–Ge (2.61 Å) and 2.8 Ge–Ge (2.50 Å) bonds per nm², for the two new faces together.", "The slab's two sides differ, so its energy and stress are their means, and any pair of numbers is in the order of the terminations.", "The slab is bare and stoichiometric. A learned potential (PET-OMat) chose its cut and starting positions, from which r²SCAN relaxed it, with its middle held. A reconstruction may have been missed, and no other thickness was tried.", "The values leave out spin–orbit coupling."], "values": {"mean_surface_energy_J_per_m2": 1.1, "work_function_eV": [3.98, 4.21], "mean_tensile_surface_stress_averaged_over_directions_N_per_m": 1.3, "outer_atoms_move_out_from_slab_middle_A": [{"Ge": -0.16}, {"Ge": -0.45}]}, "structure": {"cell": {"a": 4.254, "c": 11.072}, "sites": [["La", "2a", 0, 0, 0], ["Mg", "2c", 0, 0.5, 0.25], ["Pt", "2d", 0, 0.5, 0.75], ["Ge", "4e", 0, 0, 0.387]], "relaxed_in": "r²SCAN", "starting_structure": "a guess, made by putting other elements into another crystal's structure, and relaxing or resizing it with learned potentials", "slab": {"atoms": 30, "thickness_A": 16.6, "surface_cell": {"a": 6.02, "b": 6.02, "gamma": 90.0}}}, "ground_state": {"method": "r²SCAN", "program": "dft", "energy_above_hull_meV_per_atom": 0, "magnetic_order": "none"}, "notes_on_the_results": {"notes": ["Another cut of this face gives 1.35 J/m²."]}, "run_times": {"this_property": ["The learned potential PET-OMat, first guess at the structure, which DFT may not use (5 atoms): 10 s on 4 vCPUs (AMD EPYC).", "The learned potential PET-OMat, screening and relaxations of candidate slabs, 3 runs (at most 112 atoms): from 20 s (1 face) to 2.1 min (12 faces) on 16 vCPUs, summing to 3.1 min.", "r²SCAN relaxation in a fixed cell, 6 runs (cell with vacuum): from 57 s (30 atoms, 36 k-points, 5 steps) to 4.7 min (60 atoms, 25 k-points, 6 steps) on 16 vCPUs (Intel Xeon), summing to 14 min.", "r²SCAN single point, 9 runs: from 25 s (10 atoms, 1,071 k-points) to 6.3 min (60 atoms, 49 k-points, cell with vacuum) on 16 vCPUs, summing to 19 min.", "r²SCAN single point, 2 runs (5 atoms): 3.3 min (2,873 k-points) and 4.7 min (2,184 k-points) on 4 vCPUs (Intel Xeon).", "Together these used 10 vCPU-hours.", "These runs were for 6 cuts of its faces together."]}}